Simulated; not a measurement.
{"material": "amorphous P₀.₈Be₀.₂O₂.₂ on InAlAs₂", "family": "amorphous insulators on silicon, germanium and other cubic channels", "design": {"channel": "InAlAs2", "host": "P", "guest": "Be", "share": 0.2, "nitrogen": 0}, "what": "one cell of amorphous P₀.₈Be₀.₂O₂.₂", "formula": "Be7O77P28", "method": "Quenched from the melt with the learned potential PET-MAD, which also gave the vibrations, and relaxed with its cell in r²SCAN (our DFT code). The gap with vibrations is from one snapshot, so its difference from the gap at rest is noisy. A gap is at Γ. It passes over one filled level for every 20 anions, and up to as many empty ones that are spread over fewer than ten atoms. The optical permittivity is from r²SCAN in VASP.", "check_against_measurements": {"summary": "This method failed its check, against internal photoemission from one group on 12 channels and photoemission from seven groups on silicon. Between channels, a change in the insulator's conduction edge over the channel's valence edge was 0.68 eV off (root mean square), where 0.5 was allowed and predicting no change gives 0.70. A change of insulator was 0.69 eV off for electrons, against 0.64, and 0.87 for holes, against 0.92. Without silica, both were about twice as far off as predicting no change. Against internal photoemission, the conduction edges of insulators other than silica lay 0.5 eV too low on silicon, on average, and 0.5 eV too high on germanium. Barriers for holes were 0.7 eV too high on average, and Al₂O₃'s and HfO₂'s on silicon 0.9 to 2.3 eV too high. Nine of the alloy channels weren't compared, SiGe among them. The channel's gap, which the barrier for electrons subtracts, is unchecked, as are the density, the permittivity and the bonds.", "properties": {}}, "caveats": ["By our own rule, a cell is partly crystallised if its cations' strongest Bragg peak is over half a perfect crystal's. Glassy ones have 0.15 to 0.4 of it, and some lie between.", "The hybrid's gaps of these glasses can miss those of real films by about 2 eV either way. Silica's is 9.9 eV against a measured 8.9 (Afanas'ev and Stesmans, 2000)."], "quench_ps": 14.4, "partly_crystallised": false, "density_g_cm3": 1.991, "optical_permittivity_zz": 2.029, "gap_ev": {"r2scan": 5.814, "hse06": 6.954, "dielectric_dependent_pbe0": 10.356, "dielectric_dependent_pbe0_with_vibrations": 9.822}, "cations": {"Be": {"anions_around": 4.0, "median_bond_angstrom": 1.628}, "P": {"anions_around": 4.0, "median_bond_angstrom": 1.562}}, "largest_force_left_ev_angstrom": 0.06, "structure_from_learned_potential": {"lattice_angstrom": [[12.524, 0.0, 0.0], [0.0, 12.524, 0.0], [0.0, 0.0, 12.524]], "sites_fractional": [["O", 0.8278, 0.5356, 0.9104], ["O", 0.8386, 0.6537, 0.1176], ["O", 0.7353, 0.8543, 0.09], ["P", 0.857, 0.3591, 0.4796], ["O", 0.0041, 0.6075, 0.225], ["P", 0.3414, 0.2429, 0.2775], ["P", 0.4146, 0.1716, 0.9662], ["O", 0.6751, 0.7214, 0.2331], ["O", 0.4653, 0.4965, 0.4393], ["O", 0.9239, 0.3637, 0.3758], ["O", 0.8793, 0.6314, 0.7352], ["O", 0.6523, 0.7965, 0.4254], ["O", 0.4281, 0.5577, 0.7792], ["O", 0.0663, 0.9926, 0.0922], ["O", 0.9242, 0.3472, 0.5769], ["P", 0.2426, 0.7248, 0.3874], ["P", 0.5056, 0.0905, 0.7655], ["O", 0.7822, 0.6468, 0.5645], ["O", 0.2543, 0.7487, 0.5115], ["P", 0.9489, 0.6053, 0.1204], ["O", 0.2923, 0.8156, 0.3285], ["P", 0.77, 0.967, 0.0696], ["P", 0.9808, 0.9004, 0.0766], ["P", 0.1169, 0.734, 0.0063], ["O", 0.7928, 0.4674, 0.4864], ["O", 0.2205, 0.5064, 0.7995], ["O", 0.8867, 0.9649, 0.018], ["O", 0.6235, 0.8447, 0.8355], ["P", 0.2269, 0.2211, 0.0818], ["O", 0.7021, 0.6024, 0.389], ["O", 0.0897, 0.3426, 0.2661], ["O", 0.1076, 0.402, 0.6682], ["Be", 0.0431, 0.2579, 0.1831], ["O", 0.2581, 0.1803, 0.3288], ["O", 0.5998, 0.334, 0.386], ["O", 0.2904, 0.6043, 0.6352], ["P", 0.8063, 0.6234, 0.84], ["O", 0.1697, 0.7588, 0.1082], ["Be", 0.4758, 0.3659, 0.4208], ["O", 0.7729, 0.2711, 0.4706], ["O", 0.6079, 0.1748, 0.5113], ["Be", 0.0506, 0.3493, 0.5783], ["O", 0.3242, 0.6244, 0.3707], ["O", 0.7769, 0.1781, 0.9169], ["O", 0.6986, 0.0092, 0.9734], ["P", 0.7064, 0.7732, 0.8027], ["P", 0.876, 0.3749, 0.0884], ["P", 0.0588, 0.3812, 0.3737], ["Be", 0.7638, 0.7488, 0.15], ["O", 0.4138, 0.1166, 0.8536], ["O", 0.782, 0.0197, 0.7852], ["O", 0.4554, 0.3024, 0.5301], ["P", 0.2008, 0.3884, 0.7446], ["O", 0.3684, 0.7935, 0.6772], ["P", 0.6407, 0.7122, 0.3467], ["P", 0.3277, 0.5265, 0.7318], ["O", 0.1315, 0.6933, 0.3656], ["O", 0.6083, 0.1201, 0.8373], ["O", 0.7708, 0.0462, 0.1584], ["O", 0.0968, 0.3168, 0.4687], ["O", 0.1696, 0.9716, 0.2635], ["O", 0.8713, 0.3379, 0.9684], ["O", 0.4385, 0.169, 0.2331], ["O", 0.925, 0.2883, 0.1523], ["P", 0.4827, 0.1881, 0.5553], ["Be", 0.675, 0.1228, 0.2017], ["O", 0.3123, 0.4106, 0.6777], ["O", 0.1621, 0.7077, 0.9027], ["O", 0.2901, 0.2028, 0.9767], ["O", 0.9411, 0.4791, 0.0916], ["O", 0.0742, 0.4982, 0.3939], ["O", 0.7627, 0.4027, 0.1273], ["O", 0.2005, 0.2961, 0.8143], ["Be", 0.0344, 0.6087, 0.3455], ["O", 0.7738, 0.3354, 0.7858], ["P", 0.8557, 0.7178, 0.6426], ["O", 0.9435, 0.8487, 0.1746], ["O", 0.0497, 0.1369, 0.2294], ["O", 0.4854, 0.261, 0.9812], ["O", 0.9486, 0.7652, 0.5948], ["O", 0.1188, 0.2675, 0.0714], ["O", 0.6875, 0.6442, 0.7932], ["O", 0.5635, 0.4116, 0.1261], ["P", 0.6489, 0.3415, 0.0925], ["O", 0.3004, 0.2849, 0.1583], ["O", 0.0195, 0.6421, 0.0273], ["P", 0.4564, 0.0594, 0.1749], ["O", 0.4978, 0.9845, 0.7224], ["P", 0.7699, 0.3043, 0.8969], ["O", 0.5036, 0.188, 0.6854], ["O", 0.9068, 0.6207, 0.4071], ["O", 0.2192, 0.1028, 0.1241], ["O", 0.7677, 0.7957, 0.6918], ["O", 0.3833, 0.9732, 0.2139], ["P", 0.1215, 0.0513, 0.1893], ["P", 0.4399, 0.6088, 0.4188], ["P", 0.3402, 0.715, 0.5989], ["P", 0.6592, 0.2343, 0.4141], ["O", 0.6724, 0.345, 0.9632], ["Be", 0.283, 0.9209, 0.2656], ["O", 0.4188, 0.0985, 0.5192], ["O", 0.5195, 0.6641, 0.3405], ["O", 0.8073, 0.7462, 0.8816], ["O", 0.0273, 0.8343, 0.9842], ["O", 0.4402, 0.6785, 0.5232], ["O", 0.69, 0.1599, 0.327], ["P", 0.805, 0.5895, 0.4557], ["O", 0.5728, 0.0396, 0.1838], ["O", 0.3937, 0.3374, 0.3265], ["P", 0.7223, 0.075, 0.8671], ["O", 0.4261, 0.076, 0.0498], ["O", 0.664, 0.2276, 0.1265]]}, "structure_after_r2scan": {"lattice_angstrom": [[12.164, -0.221, 1.134], [-0.221, 12.146, 0.758], [1.134, 0.758, 12.368]], "sites_fractional": [["O", 0.8253, 0.6355, 0.9302], ["O", 0.882, 0.6868, 0.1372], ["O", 0.776, 0.8801, 0.0486], ["P", 0.8025, 0.3357, 0.4933], ["O", 0.9719, 0.5576, 0.2705], ["P", 0.3422, 0.2293, 0.286], ["P", 0.4691, 0.215, 0.9508], ["O", 0.7193, 0.7901, 0.2496], ["O", 0.4845, 0.482, 0.4063], ["O", 0.8982, 0.3521, 0.3931], ["O", 0.8148, 0.6877, 0.7258], ["O", 0.6214, 0.7896, 0.4536], ["O", 0.3797, 0.434, 0.7519], ["O", 0.0984, 0.0225, 0.0764], ["O", 0.8374, 0.3154, 0.6012], ["P", 0.2373, 0.6929, 0.3805], ["P", 0.5747, 0.1105, 0.7631], ["O", 0.7182, 0.6127, 0.5874], ["O", 0.228, 0.6888, 0.5103], ["P", 0.9764, 0.6177, 0.1579], ["O", 0.2817, 0.8037, 0.3245], ["P", 0.8192, 0.9975, 0.0158], ["P", 0.0176, 0.9307, 0.0571], ["P", 0.1833, 0.7663, 0.0416], ["O", 0.7347, 0.4456, 0.4885], ["O", 0.1575, 0.4179, 0.7973], ["O", 0.9519, 0.9921, 0.9718], ["O", 0.4796, 0.7751, 0.8606], ["P", 0.266, 0.2536, 0.0828], ["O", 0.7229, 0.6229, 0.3829], ["O", 0.0873, 0.3232, 0.2968], ["O", 0.0283, 0.3198, 0.6938], ["Be", 0.0576, 0.2729, 0.1949], ["O", 0.2401, 0.1619, 0.3308], ["O", 0.599, 0.31, 0.3468], ["O", 0.263, 0.5117, 0.6114], ["P", 0.7567, 0.6766, 0.8532], ["O", 0.2366, 0.8289, 0.1172], ["Be", 0.4786, 0.3494, 0.406], ["O", 0.7264, 0.2401, 0.4721], ["O", 0.5597, 0.1259, 0.4717], ["Be", 0.9544, 0.257, 0.627], ["O", 0.3377, 0.6085, 0.3505], ["O", 0.8171, 0.249, 0.8907], ["O", 0.782, 0.0457, 0.9026], ["P", 0.5907, 0.7469, 0.8189], ["P", 0.9089, 0.4114, 0.0873], ["P", 0.0319, 0.3401, 0.4103], ["Be", 0.8234, 0.8029, 0.1517], ["O", 0.4732, 0.1423, 0.8533], ["O", 0.8868, 0.1489, 0.7225], ["O", 0.456, 0.2887, 0.5311], ["P", 0.1159, 0.2973, 0.7628], ["O", 0.3055, 0.6947, 0.6888], ["P", 0.654, 0.7358, 0.3559], ["P", 0.2751, 0.4207, 0.7147], ["O", 0.1302, 0.6503, 0.3581], ["O", 0.6806, 0.1758, 0.7922], ["O", 0.8013, 0.0799, 0.0955], ["O", 0.0235, 0.2472, 0.5039], ["O", 0.1629, 0.9643, 0.2553], ["O", 0.9179, 0.3899, 0.9634], ["O", 0.4457, 0.1531, 0.2505], ["O", 0.9497, 0.3178, 0.1528], ["P", 0.4728, 0.1706, 0.5728], ["Be", 0.6965, 0.1297, 0.1748], ["O", 0.239, 0.3058, 0.6781], ["O", 0.2437, 0.7155, 0.9516], ["O", 0.3435, 0.2568, 0.9671], ["O", 0.9787, 0.5227, 0.0766], ["O", 0.0621, 0.4524, 0.4389], ["O", 0.7857, 0.4302, 0.1351], ["O", 0.0988, 0.2074, 0.8538], ["Be", 0.022, 0.5639, 0.3822], ["O", 0.8461, 0.4456, 0.7811], ["P", 0.7519, 0.7299, 0.6271], ["O", 0.9386, 0.8827, 0.1589], ["O", 0.0481, 0.1389, 0.2256], ["O", 0.5523, 0.3049, 0.933], ["O", 0.8194, 0.8077, 0.5427], ["O", 0.1608, 0.3097, 0.0832], ["O", 0.6343, 0.6227, 0.8519], ["O", 0.5767, 0.436, 0.1371], ["P", 0.6729, 0.3758, 0.0976], ["O", 0.3395, 0.2945, 0.1606], ["O", 0.0933, 0.6775, 0.1232], ["P", 0.4727, 0.0614, 0.1713], ["O", 0.5891, 0.9933, 0.7632], ["P", 0.824, 0.3823, 0.8891], ["O", 0.5612, 0.186, 0.6572], ["O", 0.9007, 0.5882, 0.4651], ["O", 0.2451, 0.1258, 0.1187], ["O", 0.6331, 0.7625, 0.6868], ["O", 0.3898, 0.9663, 0.1919], ["P", 0.1325, 0.0612, 0.1856], ["P", 0.4491, 0.5959, 0.3967], ["P", 0.3039, 0.639, 0.5937], ["P", 0.6477, 0.2053, 0.3869], ["O", 0.7174, 0.411, 0.9659], ["Be", 0.2702, 0.8891, 0.2187], ["O", 0.3853, 0.0874, 0.6222], ["O", 0.542, 0.677, 0.324], ["O", 0.7009, 0.7959, 0.8591], ["O", 0.0904, 0.8492, 0.9943], ["O", 0.423, 0.6402, 0.5121], ["O", 0.711, 0.1423, 0.3031], ["P", 0.7789, 0.572, 0.4779], ["O", 0.5923, 0.0413, 0.1717], ["O", 0.3838, 0.3176, 0.3425], ["P", 0.7987, 0.1554, 0.8192], ["O", 0.4652, 0.123, 0.0506], ["O", 0.6807, 0.2528, 0.1166]]}, "run_times": ["r²SCAN and HSE06 on the channel's crystal in our DFT code (8 atoms): 322 s on 16 vCPUs (Intel Xeon).", "melt, quench and vibrations of the glass with PET-MAD, 6 runs (112 atoms): 1,100 to 1,653 s each on 4 vCPUs (Intel Xeon).", "r²SCAN relaxation of the glass in our DFT code, 6 runs (112 atoms): 494 to 1,144 s each on 16 vCPUs (AMD EPYC, Intel Xeon).", "levels of the glass in our DFT code, once with HSE06 and twice with dielectric-dependent PBE0, 6 runs (112 atoms): 180 to 362 s each on 16 vCPUs (AMD EPYC, Intel Xeon).", "melt and quench of the insulator on the channel with PET-MAD, 10 runs (260 atoms): 673 to 1,582 s each on 16 vCPUs (AMD EPYC, Intel Xeon).", "r²SCAN relaxation of the stack in our DFT code, 10 runs (260 atoms): 353 to 627 s each on 16 vCPUs (AMD EPYC, Intel Xeon)."]}